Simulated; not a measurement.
{"film": "amorphous Ga–Zn oxide (Ga:Zn = 5:1)", "defect": "one H in an oxygen vacancy", "method": "Plane-wave PAW DFT in VASP 6.6.1, with the potentials In_d, Ga_d_GW, Zn, O and H, at 450 eV, in a periodic amorphous cell of about 72 metal atoms, made self-consistent at the one k-point (¼, ¼, ¼). Each run begins with a rough one in PBEsol, which in a charged cell gives a BRMIX warning, as it starts from neutral atoms. Every run is a single point at a structure that r²SCAN relaxed in our DFT code, in a cell that a learned potential had quenched. A defect's structure is a minimum from a search about one site. It needn't be the lowest there, nor its charge the stable one. The cell has one defect for about 100 O, and a uniform background cancels any charge. Its O are matched to the perfect film's by the least movement, which also names any vacant site, and a distance from the defect is from the nearest of that site and its H. r²SCAN and LAK are meta-GGAs, and HSE06 is a screened hybrid. A quadrupole coupling, as NMR sees it, is C_Q = eQV_zz/h, where V_zz is the largest principal value in size of the electric field gradient at the nucleus, with the atoms at rest and no spin. η is that tensor's asymmetry, from 0 to 1, and near 1 the sign of C_Q means little. Q is 2.85783 for ²H, −25.58 for ¹⁷O, 772 for ¹¹⁵In, 107 for ⁷¹Ga and 122 for ⁶⁷Zn, in mb (Pyykkö, Mol. Phys. 116, 1328, 2018), the last good to 8%. The cores are frozen, so their polarisation is left out. The atoms described are any H, any hydroxyl's O, the nearest metal to any H on metal and, where electrons are trapped, the nearby metal or pair of metals whose spheres gain most s electrons in r²SCAN. Beside an H, those must also match the metals that hold the electrons in our DFT code. If that leaves no O or no metal, the most changed one is added, which is that within 4 Å whose 1s level the defect moves most, up or down. In, Ga and Zn count as bonded to O within 2.65, 2.35 and 2.5 Å, and to H within 2.45, 2.2 and 2.25, and H to O within 1.3.", "film's_making": "The film is modelled by 8 cubic, periodic and stoichiometric cells of 174 atoms, with no surface and no hydrogen of their own. A learned potential cooled each from a melt, at 10 K/ps from 1,900 to 700 K, at no pressure. r²SCAN relaxed the cells to zero pressure, though a cube keeps a shear stress of about 1 GPa, and aged them: it put a vacancy (neutral, and +2) or a proton at each O, or a hydride beside each metal atom, relaxed, undid that and relaxed again, and kept any form that was over 0.04 eV lower with no O–O or metal–metal bond. A wider search can still find lower ones. A sputtered or ALD film isn't made so, and its structure may differ.", "known_errors": "Against PySCF's r²SCAN with all electrons in 11 small molecules, the gradients at In, Ga and Zn were on average 10 to 12% too small with the usual potentials, and 2 to 4% with semicore ones, which free the next s and p shells. With either they were about 4% too small at O, and 3% too large at H. In four cells of amorphous InGaZnO₄, semicore potentials raised In's by 10%, Ga's by 9% and Zn's by 4%. No value here is corrected for that. In five defects' cells with the usual potentials, a cutoff of 600 eV or four k-points moved an element's in r²SCAN by under 1% on average. No larger cell was tried, and no second code has repeated a film.", "lab_check": "Against seven measured couplings of Zn, Ga and O in crystalline oxides and hydroxides, r²SCAN's median miss was 20%, which misses our bar of 15%, LAK's 20% and HSE06's 18%. r²SCAN's were 20 to 26% too small at three Ga, 43% at the one Zn, and up to 17% too large at three O. With semicore potentials, which we tried afterwards, its median miss was 18%. We found none at In or H, or in a film.", "series": "Quadrupole couplings: single H atoms in oxygen vacancies in amorphous Ga–Zn oxide (Ga:Zn = 5:1)", "cell": {"name": "cell 4, site 169", "atoms_with_no_defect": "Ga60 Zn12 O102", "side_Å": 12.78, "film's_density_g/cm³": 5.2}, "charge": "+1", "hydrogen_is": "H on metal", "metals_about_the_vacant_site_in_the_perfect_film": "Ga3", "atoms_within_4_Å_of_the_defect_or_described_below,_by_their_numbers_in_this_cell,_xyz_in_Å": "the vacant site: -0.03 -0.69 0.31; H 173: 0.00 0.00 0.00; Ga 53: -1.41 0.20 0.57; O 132: -2.24 -1.47 0.81; O 127: 1.76 1.67 -0.55; Ga 46: 2.14 0.84 1.09; O 120: 2.68 -0.63 0.14; Ga 37: -1.21 -3.03 1.12; O 98: -0.50 -2.08 2.76; O 78: -1.48 0.83 2.36; O 115: 1.17 0.66 2.60; O 129: -2.67 1.10 -0.42; Ga 59: -0.16 -0.34 3.36; Ga 11: 2.71 0.05 -1.60; O 103: 1.39 0.28 -2.91; O 172: -1.33 -3.73 -0.75; O 163: 0.20 -4.25 1.10; Zn 63: -3.71 -0.60 -0.88; Zn 67: 0.42 1.76 -3.41; O 168: -1.07 3.57 1.05; Ga 16: -1.07 2.63 2.65; O 107: -2.86 -1.65 -2.30; O 114: -1.18 2.59 -2.79", "about_this_form": ["The perfect film here is a lower form of the cell, to which the search for this defect led."], "nuclei": [{"nucleus": "²H of atom 173", "is": "an H on metal", "neighbours_(and_how_many_O_each_metal_has)": "Ga at 1.53 Å (3 O); nearest O at 2.49 and 2.75 Å", "C_Q_MHz": {"r²SCAN": 0.084, "LAK": 0.088, "HSE06": 0.084}, "η": {"r²SCAN": 0.08, "LAK": 0.08, "HSE06": 0.08}}, {"nucleus": "¹⁷O of atom 115", "is": "the most changed O within 4 Å", "neighbours_(and_how_many_O_each_metal_has)": "Ga at 1.81 Å (4 O), Ga at 1.83 Å (5 O), Zn at 2.12 Å (5 O)", "from_the_defect_Å": 2.91, "in_the_perfect_film": "Ga at 1.83 Å (4 O), Ga at 1.84 Å (5 O), Zn at 2.03 Å (5 O)", "moved_from_there_Å": 0.16, "in_the_perfect_film_in_r²SCAN": {"C_Q_MHz": 4.87, "η": 0.86}, "C_Q_MHz": {"r²SCAN": -5.12, "LAK": -4.86, "HSE06": -5.29}, "η": {"r²SCAN": 0.82, "LAK": 0.82, "HSE06": 0.81}}, {"nucleus": "⁷¹Ga of atom 53", "is": "the nearest metal to an H on metal", "neighbours": "O at 1.84, 1.89 and 1.90 Å; H at 1.53 Å; nearest metal Zn at 2.83 Å", "from_the_defect_Å": 1.53, "in_the_perfect_film": "O at 1.80, 1.86, 1.86 and 1.87 Å; nearest metal Zn at 2.78 Å", "moved_from_there_Å": 0.3, "in_the_perfect_film_in_r²SCAN": {"C_Q_MHz": -16.5, "η": 0.92}, "C_Q_MHz": {"r²SCAN": -29.7, "LAK": -29.4, "HSE06": -30.5}, "η": {"r²SCAN": 0.47, "LAK": 0.47, "HSE06": 0.46}}], "other_atoms_within_4_Å": {"columns": "the atom (and its neighbours), its distance from the defect in Å, C_Q in MHz in the perfect film in r²SCAN, the same here in r²SCAN, LAK and HSE06, and η here in r²SCAN", "rows": ["O 132 (Ga3Zn) 2.39 4.16 4.56 4.38 4.71 0.48", "O 127 (Ga3, was Ga2Zn) 2.49 4.69 4.63 4.32 4.76 0.74", "Ga 46 (4 O) 2.55 -14.9 -19.7 -19.8 -20.7 0.96", "O 120 (Ga3) 2.72 5.86 5.15 4.76 5.33 0.38", "Ga 37 (5 O) 2.74 -22.1 31.4 31.6 32.4 0.94", "O 98 (Ga3) 2.85 6.38 6.44 6.06 6.63 0.31", "O 78 (Ga4) 2.91 3.21 3.06 2.93 3.13 0.58", "O 129 (Ga2Zn) 2.92 6.00 5.45 5.08 5.65 0.95", "Ga 59 (5 O) 3.08 23.2 16.0 16.3 16.7 0.57", "Ga 11 (5 O, was 4 O) 3.15 -16.8 -15.4 -15.5 -16.1 0.61", "O 103 (Ga2Zn) 3.24 5.02 4.61 4.16 4.84 0.32", "O 172 (Ga3) 3.47 4.94 4.75 4.31 4.99 0.53", "O 163 (Ga3) 3.66 -4.88 4.91 4.53 5.10 0.82", "Zn 63 (5 O) 3.86 -13.9 -11.0 -11.2 -11.3 0.56", "Zn 67 (4 O, was 5 O) 3.86 -20.2 38.8 39.2 39.2 0.80", "O 168 (Ga3) 3.88 3.04 2.59 2.35 2.76 0.57", "Ga 16 (4 O) 3.89 -20.9 -17.5 -17.6 -18.4 0.16", "O 107 (GaZn2) 3.96 5.14 5.03 4.60 5.21 0.67", "O 114 (Ga3Zn) 3.99 -2.60 -2.66 -2.56 -2.74 0.51"]}, "run_times": ["r²SCAN ground state, with core levels and field gradients, in VASP, 2 runs (174 atoms): 502 to 703 s each on 16 vCPUs (AMD EPYC).", "LAK ground state, with core levels and field gradients, in VASP (174 atoms): 606 s on 16 vCPUs (AMD EPYC).", "HSE06 ground state, with core levels and field gradients, in VASP (174 atoms): 4,574 s on 16 vCPUs (AMD EPYC)."]}